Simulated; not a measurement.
{"formula": "RbNa2VO4", "space_group": "I-42m", "property": "orbital make-up of the electronic states", "method": {"name": "r²SCAN, with Löwdin's projections of the states", "program": "our DFT code", "known_error": "In our tests on 61 crystals, our DFT code and VASP agreed within 0.05 eV on a centre and 1 point on a share nine times in ten, but another choice of orbitals often changes a share by 10 to 60% of itself, and typically moves a centre by 0.1 eV, or by 0.3 for an early metal's d and 0.7 for a metal's p."}, "notes": ["Our DFT code projects the states on free atoms' orbitals, made orthogonal by Löwdin's method, and our own script averages over energy, so counts and shares are approximate.", "A shell's centre is the mean energy of the middle 80% of its filled states, over all its element's atoms, and its marks are the means around their 10% and 90% points. Its count includes its share of the bonds, so a formally empty shell has one too.", "What a shell has below the lowest energy that is counted, as in the 2s bands of N, O and F, is left out, so its count can be short.", "Energies are from the valence-band top, and states are counted down to −12 eV, or −17 for Rb 4p. A shell may have gaps between its marks, so its centre is a mean and needn't be a level. Weight in a distant band can pull a mark far out, and the centre too.", "The shares of the highest filled and the lowest empty state are means over any states that are degenerate with them. Those within 0.3 eV can differ, since a flatter band nearby can outweigh that state.", "The rest of the states lies in shells that aren't named, such as most elements' outer s, or in no orbital, as between the atoms. Most metals' empty p shells aren't projected on, so their neighbours' counts and shares take in part of that weight.", "These states are calculated without spin–orbit coupling, which would split Rb 4p.", "The remaining notes are on the crystal's structure and ground state.", "In a chromate or an alkali metal's vanadate, the gap in r²SCAN can be too wide, as four were by 15 to 23% in our tests."], "structure": {"cell": {"a": 5.791, "c": 7.457}, "sites": [["Rb", "2a", 0, 0, 0], ["Na", "4d", 0, 0.5, 0.25], ["V", "2b", 0, 0, 0.5], ["O", "8i", 0.1715, 0.1715, 0.3673]], "relaxed_in": "r²SCAN", "starting_structure": "a calculated one from the Alexandria database"}, "values": {"filled_shells": {"Rb 4p": {"electrons_per_atom": 6.0, "centre_eV": -8.7, "lower_mark_eV": -8.8, "upper_mark_eV": -8.6}, "V 3d": {"electrons_per_atom": 3.0, "centre_eV": -2.42, "lower_mark_eV": -2.7, "upper_mark_eV": -2.1}, "O 2p": {"electrons_per_atom": 5.0, "centre_eV": -1.34, "lower_mark_eV": -2.6, "upper_mark_eV": -0.1}}, "shares_within_0.3_eV_of_the_valence_band_top_percent": {"O 2p": 98, "the rest": 2}, "shares_within_0.3_eV_of_the_conduction_band_bottom_percent": {"V 3d": 67, "O 2p": 21, "the rest": 12}, "shares_of_the_highest_filled_state_percent": {"O 2p": 98, "the rest": 2}, "shares_of_the_lowest_empty_state_percent": {"V 3d": 68, "O 2p": 15, "the rest": 17}}, "ground_state": {"method": "r²SCAN", "program": "our DFT code", "energy_above_hull_meV_per_atom": 8, "magnetic_order": "none"}, "notes_on_the_results": {"notes": ["The highest energy at which Rb 4p holds most of the states is −8.60 eV, and the next band begins 5.70 eV above that."]}, "run_times": {"this_property": ["Our DFT code, r²SCAN single point with density of states (8 atoms, 6×6×6 k-mesh, 14×14×14 k-mesh for the density of states): 16 s on 16 vCPUs (Intel Xeon)."]}}